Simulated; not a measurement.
{"formula": "Ca3Y9Al18CrSiO48", "space_group": "P1", "property": "band gap", "method": {"name": "HSE06, without phonons or spin–orbit coupling", "program": "dft", "known_error": "In our tests on 44 magnetic insulators of 3d metals, HSE06 missed the measured gap, mostly an edge of absorption, by 0.7 eV on average, and was usually too wide."}, "notes": ["Coordinates of k are in the reciprocal axes of the conventional cell.", "The remaining notes are on the crystal's structure and ground state.", "r²SCAN+U can choose the wrong magnetic order, or give one to a crystal that really has none."], "caution": "The crystal's structure or ground state is in some doubt; see the notes after the results.", "structure": {"cell": {"a": 10.389, "b": 10.393, "c": 10.396, "alpha": 109.34, "beta": 109.31, "gamma": 109.54}, "sites": [["Ca", "1a", -0.0001, 0, 0.0001], ["Ca", "1a", 0.1276, 0.7471, 0.1309], ["Ca", "1a", 0.5097, 0.3811, 0.6355], ["Y", "1a", 0.0086, 0.3777, 0.1295], ["Y", "1a", 0.1356, 0.2565, 0.6346], ["Y", "1a", 0.2506, 0.8727, 0.8775], ["Y", "1a", 0.256, 0.7535, 0.5049], ["Y", "1a", 0.5066, 0.5015, 0.0057], ["Y", "1a", 0.6301, 0.0046, 0.8789], ["Y", "1a", 0.6364, 0.5094, 0.3852], ["Y", "1a", 0.7571, 0.8831, 0.3868], ["Y", "1a", 0.7628, 0.2593, 0.5153], ["Al", "1a", 0.0057, 0.8775, 0.6312], ["Al", "1a", 0.0076, 0.5038, 0.5074], ["Al", "1a", 0.131, 0.0011, 0.3877], ["Al", "1a", 0.1334, 0.5067, 0.8849], ["Al", "1a", 0.2533, 0.3784, 0.3856], ["Al", "1a", 0.2556, 0.2567, 0.0093], ["Al", "1a", 0.3813, 0.6286, 0.2566], ["Al", "1a", 0.3813, 0.6307, 0.7568], ["Al", "1a", 0.3824, 0.131, 0.7584], ["Al", "1a", 0.5082, 0.0004, 0.5074], ["Al", "1a", 0.5112, 0.8803, 0.132], ["Al", "1a", 0.6317, 0.7542, 0.6323], ["Al", "1a", 0.6322, 0.2546, 0.1301], ["Al", "1a", 0.7552, 0.3794, 0.8817], ["Al", "1a", 0.8791, 0.6268, 0.7559], ["Al", "1a", 0.8832, 0.1298, 0.2605], ["Al", "1a", 0.8839, 0.1299, 0.7604], ["Al", "1a", 0.8861, 0.6273, 0.2563], ["Cr", "1a", 0.3763, 0.127, 0.2573], ["Si", "1a", 0.7569, 0.7555, 0.0076], ["O", "1a", 0.0012, 0.5465, 0.356], ["O", "1a", 0.0597, 0.2274, 0.242], ["O", "1a", 0.0621, 0.2118, 0.9578], ["O", "1a", 0.0808, 0.6496, 0.8737], ["O", "1a", 0.0813, 0.8078, 0.341], ["O", "1a", 0.185, 0.5438, 0.0777], ["O", "1a", 0.1938, 0.0202, 0.2487], ["O", "1a", 0.2018, 0.6489, 0.6585], ["O", "1a", 0.2022, 0.9289, 0.6774], ["O", "1a", 0.2652, 0.529, 0.3395], ["O", "1a", 0.2698, 0.1117, 0.0627], ["O", "1a", 0.2809, 0.1448, 0.5793], ["O", "1a", 0.2868, 0.5131, 0.8405], ["O", "1a", 0.2998, 0.2479, 0.8579], ["O", "1a", 0.3026, 0.4325, 0.5813], ["O", "1a", 0.367, 0.8078, 0.3586], ["O", "1a", 0.3697, 0.9396, 0.1423], ["O", "1a", 0.395, 0.321, 0.3662], ["O", "1a", 0.4051, 0.4495, 0.1611], ["O", "1a", 0.4603, 0.8293, 0.9362], ["O", "1a", 0.464, 0.0124, 0.6592], ["O", "1a", 0.479, 0.1102, 0.9376], ["O", "1a", 0.4797, 0.7477, 0.6764], ["O", "1a", 0.4971, 0.1412, 0.4471], ["O", "1a", 0.503, 0.7288, 0.176], ["O", "1a", 0.5617, 0.3312, 0.844], ["O", "1a", 0.5732, 0.6268, 0.8693], ["O", "1a", 0.5787, 0.2475, 0.2763], ["O", "1a", 0.5825, 0.7111, 0.4368], ["O", "1a", 0.6845, 0.4516, 0.1784], ["O", "1a", 0.6835, 0.6104, 0.6365], ["O", "1a", 0.7031, 0.0332, 0.2797], ["O", "1a", 0.7043, 0.0506, 0.559], ["O", "1a", 0.7671, 0.4271, 0.7365], ["O", "1a", 0.7678, 0.7137, 0.15], ["O", "1a", 0.7783, 0.95, 0.7739], ["O", "1a", 0.7806, 0.205, 0.1376], ["O", "1a", 0.7928, 0.9365, 0.0596], ["O", "1a", 0.7997, 0.2271, 0.8748], ["O", "1a", 0.8606, 0.5099, 0.5543], ["O", "1a", 0.8614, 0.7289, 0.4328], ["O", "1a", 0.884, 0.7396, 0.9539], ["O", "1a", 0.8981, 0.5247, 0.078], ["O", "1a", 0.9629, 0.0301, 0.6398], ["O", "1a", 0.9634, 0.3089, 0.4592], ["O", "1a", 0.9802, 0.0468, 0.3764], ["O", "1a", 0.9834, 0.3099, 0.739], ["O", "1a", 0.9976, 0.8237, 0.7733]], "relaxed_in": "r²SCAN+U (U = 1 eV on Cr)", "starting_structure": "a calculated one from the Materials Project"}, "values": {"band_gap_eV": 1.86, "gap_type": "direct", "valence_top_at": "Γ", "conduction_bottom_at": "Γ", "least_direct_gap_eV": 1.86, "sizes_of_the_largest_moments_within_atomic_spheres_μB": {"Cr": 0.97}}, "ground_state": {"method": "r²SCAN+U", "program": "dft", "energy_above_hull_meV_per_atom": 21, "band_gap_eV": 0.83, "magnetic_order": "ferromagnetic", "kind_of_order_is_decided_in_this_method": false}, "notes_on_the_results": {"notes": ["Both edges belong to the majority spin.", "The conduction bands are as low at the zone-boundary point k = (0, 0.5, 0), to within 0.01 eV.", "The remaining notes are on the crystal's structure and ground state.", "The magnetic order is undecided, since the lowest states are too close to rank with confidence. The spins lie 10.4 Å or more apart and hardly couple, so they would be paramagnetic at all but the lowest temperatures."]}, "run_times": {"this_property": ["HSE06 single point with band energies (80 atoms, 8 k-points, bands at 4 k-points, spin-polarised): 4.2 min on 32 vCPUs (AMD EPYC)."]}}